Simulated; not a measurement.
{"reaction": "Ca(Me-amd)2 → Ca(Me-amd) + Me-amd", "what": "Loss of Me-amd from bis(N,N'-dimethylacetamidinato)calcium as a radical, in the gas", "ligands": {"Me-amd": "N,N'-dimethylacetamidinato"}, "about": "Each species is calculated as one uncharged molecule in vacuum, in its lowest form found, whatever its form in a real solid, liquid or vapour. Molecules are chosen to fill series, and some have never been made.", "series": ["Loss of Me-amd from M(Me-amd)2 as a radical, in the gas", "Loss of X from CaX2 as a radical, in the gas"], "method": {"program": "The DFT code, in Gaussian basis sets, with all electrons and scalar relativity (X2C).", "structures": "Shapes, conformers and spins were searched with the learned potential OrbMol-v2. The lowest few of each spin were then relaxed in PBE0-D3(BJ), which also gave the harmonic vibrations. That used x2c-TZVPPall on C and H, and the energies' basis on other atoms.", "energies": "Single points on those structures, each with a search for lower electronic states, in x2c-TZVPPall (quadruple zeta from K on) with added diffuse functions, and with no counterpoise correction. Open shells are unrestricted, and so is a singlet where that lowers it. Each species has the spin that is lowest in ωB97M-V, which is the main method. ωB97M(2) is a double hybrid.", "CCSD(T)": "On restricted Hartree–Fock orbitals, in x2c-TZVPPall, plus MP2's change on going to x2c-QZVPPall with added diffuse functions. Hf to Hg instead have cc-pwCVTZ-PP and cc-pwCVQZ-PP, with core potentials. The valence is correlated, with any shells just under it, and the rest is frozen. It isn't extrapolated to a complete basis. Where CCSD(T)'s reference wasn't Hartree–Fock's lowest determinant, both runs of MP2 kept that reference, by maximum overlap. ", "thermal_terms": "An ideal gas at 1 bar, of rigid rotors with PBE0-D3(BJ)'s unscaled harmonic vibrations. The entropy of modes under about 100 cm⁻¹ is damped by Grimme's formula. Only one conformer counts, so entropies and free energies of floppy molecules are rough. All the methods share these terms, and the spin–orbit shift.", "charges_and_bond_orders": "Intrinsic charges and spin populations come from the DFT code's own form of intrinsic atomic orbitals, and bond orders are Wiberg–Mayer indices in similar orbitals.", "spin_orbit_coupling": "Only degenerate radicals' first-order lowering is counted, from their PBE0 orbitals, or for a free atom from the DFT code's built-in PBE atom."}, "check_against_measurements": "This reaction counts as unchecked, as the check had too few cases like it. On 36 measured main-group bond enthalpies (nearly all to H, halogens or alkyls, and none of them to Ga or In), ωB97M-V is off by a mean of 10 kJ/mol (3.1%), and passes the marks that were set beforehand.", "check_of_the_search": "Of 139 random reactions that were searched again, with 2.5 times the effort and other random starts, 0 of 263 species and 2 of 32 saddles came out over 4 kJ/mol lower. The largest fall in a barrier was 41 kJ/mol (13%). The reaction enthalpies moved by a mean of 0.1 kJ/mol (0.04%). That leaves out 1 whose repeat hadn't ended.", "doubts": ["Some of these results are doubtful; see the notes after them."], "products_less_reactants": {"enthalpy_at_298_K_kJ_per_mol": {"ωB97M-V": 426.7, "PBE0-D3(BJ)": 402.9, "r²SCAN-D4": 399.9, "ωB97M(2)": 417.1, "CCSD(T)": 426.4}, "agreement": "The 5 values agree on its sign. They span 27 kJ/mol, or 6% of ωB97M-V's.", "its_parts_kJ_per_mol": {"ωB97M-V electronic energy": 436.2, "spin–orbit shift": 0.0, "PBE0-D3(BJ) zero-point energy": -8.8, "heating to 298 K": -0.6}, "PBE0-D3(BJ)_entropy_at_298_K_J_per_mol_K": 203, "ωB97M-V_Gibbs_energy_at_1_bar_kJ_per_mol": {"298 K": 366, "500 K": 323, "700 K": 280}, "D3(BJ)_dispersion's_part_of_PBE0's_value_kJ_per_mol": 10.2}, "the_broken_bond_in_PBE0-D3(BJ)": {"ligand": "Me-amd", "binds": "by 2 of its 2 possible donor atoms", "distances_Å": {"Ca–N": [2.32, 2.323]}, "sum_of_those_bonds'_orders": 0.38, "ligand's_intrinsic_charge_e": -0.88, "ligand's_Bader_charge_e": -0.8, "electronic_energy_to_part_the_unrelaxed_fragments_kJ_per_mol": 435, "their_relaxation_afterwards_kJ_per_mol": {"the rest": -2, "the ligand": -23}}, "ceilings_on_the_rate": {"method": "A rough ceiling, as no path was searched: the equilibrium constant, times the rate at which the two products would rejoin if every collision of hard spheres 5 Å across did so, and at most kT/h. A barrier to rejoining, a change of spin or the need to line up makes the real rate lower, perhaps by powers of ten. It's the forward rate alone, in the high-pressure limit, so a small molecule at a reactor's pressure can be far slower, and a surface far faster. The rates aren't checked against measurements, and an error of 10 kJ/mol changes one 8-fold at 300 °C. The methods share their entropies, whose error can be tenfold too, and isn't in the spread.", "200 °C": {"log10_of_the_rate_per_s": {"ωB97M-V": -26.5, "PBE0-D3(BJ)": -23.9, "r²SCAN-D4": -23.6, "ωB97M(2)": -25.5, "CCSD(T)": -26.5}, "spread_across_methods_in_powers_of_ten": 3.0, "in_ωB97M-V": {"set_by": "the products' parting", "ΔH_kJ_per_mol": 425, "log10_of_the_prefactor_of_exp(−ΔH/RT)_per_s": 20.4}}, "300 °C": {"log10_of_the_rate_per_s": {"ωB97M-V": -18.3, "PBE0-D3(BJ)": -16.1, "r²SCAN-D4": -15.8, "ωB97M(2)": -17.4, "CCSD(T)": -18.3}, "spread_across_methods_in_powers_of_ten": 2.4, "in_ωB97M-V": {"set_by": "the products' parting", "ΔH_kJ_per_mol": 424, "log10_of_the_prefactor_of_exp(−ΔH/RT)_per_s": 20.3}}, "400 °C": {"log10_of_the_rate_per_s": {"ωB97M-V": -12.5, "PBE0-D3(BJ)": -10.6, "r²SCAN-D4": -10.4, "ωB97M(2)": -11.7, "CCSD(T)": -12.5}, "spread_across_methods_in_powers_of_ten": 2.1, "in_ωB97M-V": {"set_by": "the products' parting", "ΔH_kJ_per_mol": 422, "log10_of_the_prefactor_of_exp(−ΔH/RT)_per_s": 20.3}}}, "species": [{"species": "Ca(Me-amd)2", "name": "bis(N,N'-dimethylacetamidinato)calcium", "formula": "C8H18CaN4", "spin": "singlet", "starts_relaxed": {"by the learned potential": 32, "by DFT, until clearly higher": 1}, "in_PBE0-D3(BJ)": {"bonds_to_the_centre": [{"ligand": "Me-amd", "count": 2, "binds": "by 2 of its 2 possible donor atoms", "distances_Å": {"Ca–N": [2.32, 2.323]}, "sum_of_those_bonds'_orders": 0.38, "ligand's_intrinsic_charge_e": -0.88}], "angles_degrees": {"N–Ca–N": [59, 139, 140]}, "centre's_charge_e": {"intrinsic": 1.75, "Bader": 1.6}, "dipole_moment_D": 0.02, "highest_filled_level_eV": -5.27, "orbital_gap_eV": 4.87, "zero_point_energy_kJ_per_mol": 685.9, "entropy_at_298_K_J_per_mol_K": 556, "strongest_harmonic_infrared_bands_[cm⁻¹,km/mol]": [[377, 192], [1239, 221], [1431, 388], [1577, 1098], [2973, 509]], "atoms_Å": "Ca 0.000 0.000 0.000; C 2.562 2.437 -0.762; N 1.914 1.162 -0.617; C 2.553 0.040 -0.926; C 3.967 0.027 -1.440; N 1.892 -1.103 -0.764; C 2.539 -2.345 -1.081; H 2.854 2.665 -1.796; H 3.460 2.545 -0.138; H 1.871 3.223 -0.452; H 4.007 -0.468 -2.413; H 4.386 1.024 -1.541; H 4.604 -0.552 -0.768; H 1.853 -3.170 -0.880; H 3.443 -2.532 -0.483; H 2.833 -2.428 -2.137; C -3.359 0.128 -1.336; N -2.291 0.053 -0.377; C -2.554 -0.028 0.923; C -3.957 -0.044 1.467; N -1.517 -0.096 1.752; C -1.747 -0.186 3.166; H -3.993 1.016 -1.217; H -2.931 0.182 -2.339; H -4.020 -0.749 -1.325; H -4.710 0.035 0.688; H -4.096 0.779 2.171; H -4.130 -0.967 2.025; H -2.279 0.683 3.578; H -0.787 -0.242 3.683; H -2.318 -1.078 3.461"}}, {"species": "Ca(Me-amd)", "name": "(N,N'-dimethylacetamidinato)calcium", "formula": "C4H9CaN2", "spin": "doublet", "⟨S²⟩_in_ωB97M-V": 0.75, "starts_relaxed": {"by the learned potential": 24, "by DFT, until clearly higher": 1}, "in_PBE0-D3(BJ)": {"bonds_to_the_centre": [{"ligand": "Me-amd", "count": 1, "binds": "by 2 of its 2 possible donor atoms", "distances_Å": {"Ca–N": [2.271, 2.275]}, "sum_of_those_bonds'_orders": 0.41, "ligand's_intrinsic_charge_e": -0.93}], "angles_degrees": {"N–Ca–N": [60]}, "centre's_charge_e": {"intrinsic": 0.93, "Bader": 0.79}, "centre's_intrinsic_spin_population": 0.92, "dipole_moment_D": 2.66, "highest_filled_level_eV": -3.34, "orbital_gap_eV": 2.15, "zero_point_energy_kJ_per_mol": 342.9, "entropy_at_298_K_J_per_mol_K": 398, "strongest_harmonic_infrared_bands_[cm⁻¹,km/mol]": [[1249, 101], [1430, 87], [1517, 68], [1571, 247], [2986, 225]], "atoms_Å": "Ca 0.000 0.000 0.000; C -0.509 3.233 1.415; N 0.148 2.146 0.741; C 1.386 2.270 0.280; C 2.191 3.531 0.420; N 1.897 1.204 -0.329; C 3.231 1.248 -0.861; H -0.627 4.123 0.785; H 0.001 3.544 2.335; H -1.513 2.915 1.702; H 2.461 3.911 -0.568; H 1.657 4.308 0.959; H 3.126 3.320 0.943; H 3.463 0.290 -1.327; H 3.996 1.424 -0.093; H 3.363 2.019 -1.631"}}, {"species": "Me-amd", "name": "the neutral radical of the N,N'-dimethylacetamidinato ligand", "formula": "C4H9N2", "smiles": "C[N]C(C)=NC", "spin": "doublet", "⟨S²⟩_in_ωB97M-V": 0.786}], "notes_on_the_results": {"doubts": ["The DFT code warned of Me-amd in CCSD(T) (reference not lowest), so that method's value is less sure."]}, "run_times": ["search over shapes, conformers and spins, with the learned potential OrbMol-v2, 3 runs (15 to 31 atoms): 58 to 216 s each on 4 vCPUs (AMD EPYC).", "PBE0-D3(BJ) relaxations and vibrations, in the DFT code (31 atoms): 279 s on 16 vCPUs (AMD EPYC).", "single points in four functionals, with PBE0's charges and bond orders, in the DFT code (31 atoms): 192 s on 16 vCPUs (AMD EPYC).", "PBE0-D3(BJ) relaxations and vibrations, in the DFT code (16 atoms): 199 s on 8 vCPUs (AMD EPYC).", "single points in four functionals, with PBE0's charges and bond orders, in the DFT code (16 atoms): 273 s on 8 vCPUs (AMD EPYC).", "PBE0-D3(BJ) relaxations and vibrations, in the DFT code (15 atoms): 69 s on 4 vCPUs (AMD EPYC).", "single points in four functionals, with PBE0's charges and bond orders, in the DFT code (15 atoms): 68 s on 4 vCPUs (AMD EPYC).", "CCSD(T) in a triple-zeta basis, and MP2 in a quadruple-zeta one, in the DFT code (31 atoms): 50 s on one H200.", "CCSD(T) in a triple-zeta basis, and MP2 in a quadruple-zeta one, in the DFT code, 3 runs (15 to 16 atoms): 464 to 949 s each on 16 vCPUs (AMD EPYC).", "PBE0-D3(BJ) single points of the two unrelaxed fragments, in the DFT code (16 atoms): 19 s on 8 vCPUs (AMD EPYC)."]}